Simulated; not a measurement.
{"formula": "Nb3SeI4Br3", "space_group": "P3m1", "property": "band gap", "method": {"name": "HSE06, without phonons or spin–orbit coupling, but for the values that name the coupling", "program": "dft", "known_error": "We have no test on such crystals, and in our tests on other compounds of early transition metals HSE06 was usually wider than the measured gap, mostly an edge of absorption, by 0.4 to 1.0 eV."}, "notes": ["The change that spin–orbit coupling makes to the gap is from HSE06 made self-consistent with it."], "values": {"band_gap_eV": 1.49, "gap_type": "direct", "valence_top_at": "Γ", "conduction_bottom_at": "Γ", "least_direct_gap_eV": 1.49, "band_gap_with_spin_orbit_eV": 1.38, "least_direct_gap_with_spin_orbit_eV": 1.38}, "structure": {"cell": {"a": 7.47, "c": 6.621}, "sites": [["Nb", "3d", 0.1303, 0.8697, 0], ["Se", "1a", 0, 0, 0.2843], ["I", "1b", "1/3", "2/3", 0.7712], ["I", "3d", 0.5025, 0.4975, 0.2369], ["Br", "3d", 0.8353, 0.1647, 0.7474]], "relaxed_in": "r²SCAN+rVV10", "starting_structure": "a calculated one, made by putting other elements into a structure from the Materials Project or the Crystallography Open Database and relaxing it with the learned potential PET-OMat"}, "ground_state": {"method": "r²SCAN+rVV10", "program": "dft", "energy_above_hull_meV_per_atom": 0, "band_gap_eV": 0.86, "band_gap_with_spin_orbit_eV": 0.82, "magnetic_order": "none"}, "notes_on_the_results": {"notes": ["The conduction bands are as low at M, to within 0.01 eV."]}, "run_times": {"this_property": ["HSE06 single point with band energies, 2 runs (11 atoms): 22 s (18 k-points, bands at 1 k-point) and 2.1 min (4×4×4 k-mesh, bands at 3 k-points) on 16 vCPUs (Intel Xeon).", "HSE06+SOC single point with band energies (11 atoms, 18 k-points, bands at 1 k-point): 84 s on 32 vCPUs (Intel Xeon).", "Together these used 84 vCPU-minutes."]}}